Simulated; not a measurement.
{"material": "amorphous SiO₂/largely crystalline HfO₂ with an oxide layer of 50% Al and 50% Mg", "family": "dipole layers between amorphous silica and largely crystalline hafnia", "design": {"dopant": "Al", "codopant": "Mg", "share": 50}, "added_cations_1e14_per_cm2": {"Al": 3.63, "Mg": 3.63}, "method": "Learned potentials made this structure. NEP89 quenched the two films, and PET-MAD relaxed them, and then, with every mass set to 25 u, melted the middle of the stack at 5000 K, held it at 3200 K for 4.5 ps, cooled it to 1400 K in 9 ps and then to 100 K, and relaxed it. r²SCAN at 500 eV (PAW, Γ point, dipole correction) then relaxed it for up to 12 steps, towards 0.12 eV/Å. Atoms tagged 0 stayed where the potentials put them, and those tagged 2 moved as one body. The undoped stacks' and crystalline oxides' values were calculated beforehand in the DFT code, with the same PAW files. A threshold shift is the vacuum step of a blank, which is the same stack with a layer of HfO₂, less this stack's.", "check_against_measurements": "This method missed its check: for six elements, differences between mean shifts were 0.32 V off, where 0.25 was allowed and predicting no change gives 0.44. That supports a large change's direction, and not its size. The other quantities are unchecked. Measured with Al alone, in other stacks: +40 mV for each 10¹⁴/cm² (Suarez-Segovia et al., IEEE Electron Device Letters), and +0.12 V for 0.56 nm of its oxide (Zheng et al., IEEE Transactions on Electron Devices, 2022).", "limits": "There is no silicon channel, gate metal or fixed charge, and the layer was put at the interface by hand. The potentials have no explicit long-range electrostatics. PET-MAD's energies favour large dipoles more than r²SCAN's do, so it probably exaggerates differences between layers. The slab's free faces can set its gap. The melt's height is fixed by an assumed volume for each oxide, which the added thickness mostly repeats.", "note": "This is one small glass. Its step scatters from glass to glass by 0.6 to 1.2 V, depending on the layer, so only the mean of many is a prediction. A state's shares are as the DFT code divides it among the atoms, and another division would give other shares.", "zero_of_the_shifts": "The blank only adds HfO₂ to HfO₂, which should shift nothing, yet its vacuum step lies 0.26 ± 0.05 V from that of the stack with no layer, for an unknown cause. So the zero of these shifts is unsure by about that much, and those from the blank were mostly more negative than the measured ones.", "threshold_shift_of_all_cells_V": {"mean": -0.264, "standard_error": 0.083, "cells": 128, "mean_from_the_stack_with_no_layer": 0.0}, "r2SCAN": {"vacuum_step_hafnia_less_silica_eV": -1.008, "slab_gap_eV": 4.192, "highest_filled_state_shares": {"Si": 0.02, "O": 0.95, "Hf": 0.01, "Al": 0.0, "Mg": 0.01}, "lowest_empty_state_shares": {"Si": 0.0, "O": 0.39, "Hf": 0.6, "Al": 0.0, "Mg": 0.0}, "threshold_shift_V": -1.084, "largest_force_left_eV_per_angstrom": 0.178, "dopants": {"Al": {"effective_coordination_number": 4.1, "oxygen_bond_angstrom": 1.794, "share_of_its_oxygens_on_Si": 0.62, "share_of_its_oxygens_on_Hf": 0.56}, "Mg": {"effective_coordination_number": 4.17, "oxygen_bond_angstrom": 2.028, "share_of_its_oxygens_on_Si": 0.53, "share_of_its_oxygens_on_Hf": 0.67}}, "Si_O_Si_bridges": 37, "oxygens_on_one_Si": 22, "O_O_bonds": 0}, "structure_from_the_learned_potentials": {"cell_angstrom": [10.5, 10.5, 28.0], "elements": "Si O Si Si Si O O O O Si O O Si O O O O O Si O O Si O O Si Si O Si O Si O O O O Si O O Si O Si O O O Si Si O Si Si Si O Si O O O Si O O O O O O O O Si O O O O O Si O O O Hf Hf Hf Hf Hf Hf O Hf O Hf O O O O O Hf Hf O O O O Hf O O O Hf O O O O O Hf O O O O Hf Hf Hf Hf O O O O O O O O Hf O Hf O O O Hf O O O O Hf O O O O Hf O Hf O O Hf O O O O Al Mg O Al Mg O Mg O Al Al O O O O Mg", "tags": "111101100011101111100011001001100010010001111001001111000110010000110111121221211111212122211222211112121211212212112211112112211122112222221222111111111111111111", "positions_angstrom": [[10.317, 8.272, 13.615], [10.058, 9.855, 13.823], [6.486, 9.273, 11.28], [2.639, 7.889, 9.166], [8.864, 7.868, 6.195], [1.037, 5.636, 11.757], [2.823, 4.799, 13.98], [5.533, 2.681, 6.532], [7.373, 4.471, 5.892], [2.384, 2.802, 8.748], [8.65, 9.77, 16.229], [9.259, 4.075, 10.099], [6.631, 3.173, 13.082], [10.433, 10.126, 8.423], [5.737, 10.214, 10.186], [9.048, 1.422, 9.627], [9.931, 7.741, 12.077], [3.634, 2.189, 9.731], [7.187, 7.573, 8.925], [9.747, 3.645, 5.243], [7.304, 3.575, 8.336], [9.928, 2.061, 5.623], [5.36, 8.89, 12.411], [9.868, 7.224, 14.779], [4.35, 5.27, 8.652], [6.373, 3.944, 7.042], [1.756, 7.909, 10.526], [0.784, 9.171, 7.411], [3.167, 4.187, 8.533], [3.369, 5.712, 15.284], [3.135, 3.756, 11.621], [6.188, 0.344, 5.513], [8.029, 0.079, 7.359], [1.421, 7.861, 8.096], [0.971, 7.245, 11.747], [2.064, 2.247, 7.284], [4.922, 0.519, 7.866], [4.411, 3.278, 10.776], [10.311, 8.581, 6.274], [8.949, 4.845, 6.025], [3.718, 6.763, 8.731], [9.575, 4.352, 16.937], [1.474, 7.952, 13.208], [8.393, 4.674, 8.845], [5.007, 9.718, 8.835], [1.906, 10.106, 6.728], [2.13, 1.106, 6.151], [10.024, 2.587, 10.256], [5.07, 1.144, 6.366], [5.334, 5.141, 7.383], [3.352, 0.862, 14.492], [1.945, 6.352, 15.837], [5.845, 8.364, 8.366], [7.515, 5.988, 9.22], [7.746, 10.481, 5.753], [3.649, 1.097, 5.567], [9.071, 6.394, 5.52], [5.036, 4.635, 9.993], [5.634, 2.838, 11.758], [9.815, 1.931, 7.252], [0.899, 1.515, 5.152], [2.926, 9.798, 14.491], [9.45, 4.824, 7.582], [9.256, 0.728, 8.191], [8.181, 7.773, 7.68], [7.981, 8.925, 5.313], [7.458, 10.133, 12.223], [2.069, 1.751, 14.001], [8.751, 1.072, 5.036], [7.147, 10.397, 16.264], [7.338, 8.181, 10.428], [0.971, 2.727, 9.553], [2.021, 1.135, 19.166], [7.067, 9.177, 22.535], [3.744, 8.241, 13.412], [8.817, 6.592, 21.436], [5.314, 1.341, 21.434], [3.449, 4.978, 18.837], [5.315, 6.59, 21.437], [7.15, 6.934, 17.416], [7.246, 5.275, 18.816], [6.697, 3.878, 17.527], [2.095, 2.398, 17.426], [1.585, 3.92, 18.658], [1.814, 10.472, 22.905], [0.381, 1.206, 17.143], [0.07, 5.184, 20.957], [1.77, 6.337, 19.296], [0.066, 9.179, 22.536], [1.815, 6.591, 21.441], [0.062, 10.433, 20.952], [9.013, 9.162, 18.994], [1.507, 3.68, 15.993], [3.563, 10.428, 20.95], [0.066, 3.927, 22.538], [7.066, 2.454, 21.146], [1.813, 2.777, 22.961], [3.653, 9.055, 17.284], [8.943, 8.02, 17.47], [1.828, 9.123, 19.168], [4.186, 4.7, 16.206], [8.817, 8.028, 22.963], [8.602, 1.121, 19.148], [5.315, 10.469, 22.906], [5.276, 7.786, 17.821], [0.066, 7.71, 21.146], [3.516, 6.774, 12.129], [8.754, 3.931, 19.269], [8.813, 10.47, 22.91], [3.748, 10.21, 18.94], [8.817, 1.342, 21.435], [3.566, 9.177, 22.534], [0.186, 10.379, 18.761], [1.815, 8.031, 22.964], [3.631, 6.616, 17.667], [7.7, 4.287, 12.749], [7.067, 10.427, 20.95], [3.565, 7.703, 21.148], [5.358, 6.01, 19.258], [5.065, 8.73, 19.461], [8.857, 6.502, 19.288], [5.334, 3.018, 16.341], [0.065, 2.461, 21.143], [0.109, 5.388, 15.608], [7.047, 1.491, 16.588], [7.066, 7.704, 21.147], [8.812, 5.219, 22.907], [1.896, 7.723, 17.708], [5.79, 3.417, 14.474], [6.613, 9.619, 17.635], [5.316, 2.777, 22.96], [3.562, 5.176, 20.954], [10.359, 5.038, 18.824], [3.948, 3.144, 18.121], [7.063, 5.178, 20.952], [3.564, 2.454, 21.147], [5.313, 5.218, 22.91], [3.564, 3.926, 22.537], [8.817, 2.778, 22.963], [1.813, 1.343, 21.432], [5.429, 0.897, 19.291], [5.316, 8.028, 22.961], [7.066, 3.925, 22.535], [1.815, 5.22, 22.917], [4.262, 6.998, 14.846], [0.014, 6.644, 17.422], [0.146, 4.248, 13.941], [6.26, 0.32, 13.477], [9.01, 0.802, 12.655], [6.338, 9.928, 14.978], [7.095, 0.071, 19.146], [8.379, 2.664, 17.753], [7.394, 1.728, 13.432], [10.46, 10.396, 15.689], [0.406, 9.072, 17.081], [1.668, 3.393, 14.266], [2.732, 5.262, 12.249], [3.478, 9.266, 9.141], [4.65, 0.985, 13.56], [10.004, 2.337, 11.832], [3.654, 1.548, 16.045], [9.541, 4.318, 12.336]]}, "structure_after_r2SCAN": {"cell_angstrom": [10.5, 10.5, 28.0], "elements": "Si O Si Si Si O O O O Si O O Si O O O O O Si O O Si O O Si Si O Si O Si O O O O Si O O Si O Si O O O Si Si O Si Si Si O Si O O O Si O O O O O O O O Si O O O O O Si O O O Hf Hf Hf Hf Hf Hf O Hf O Hf O O O O O Hf Hf O O O O Hf O O O Hf O O O O O Hf O O O O Hf Hf Hf Hf O O O O O O O O Hf O Hf O O O Hf O O O O Hf O O O O Hf O Hf O O Hf O O O O Al Mg O Al Mg O Mg O Al Al O O O O Mg", "tags": "111101100011101111100011001001100010010001111001001111000110010000110111121221211111212122211222211112121211212212112211112112211122112222221222111111111111111111", "positions_angstrom": [[10.406, 8.493, 13.625], [10.147, 10.064, 13.82], [6.633, 9.292, 11.268], [2.662, 7.933, 9.146], [8.864, 7.868, 6.195], [1.292, 5.904, 11.757], [3.034, 5.209, 13.957], [5.533, 2.681, 6.532], [7.373, 4.471, 5.892], [2.384, 2.802, 8.748], [9.002, 10.124, 16.302], [9.255, 4.091, 10.102], [6.548, 3.054, 13.075], [10.433, 10.126, 8.423], [5.825, 10.2, 10.175], [9.061, 1.435, 9.629], [10.022, 7.898, 12.116], [3.564, 2.236, 9.825], [7.19, 7.554, 8.911], [9.747, 3.645, 5.243], [7.304, 3.575, 8.336], [9.928, 2.061, 5.623], [5.564, 9.071, 12.503], [10.06, 7.463, 14.828], [4.35, 5.27, 8.652], [6.373, 3.944, 7.042], [1.78, 8.139, 10.49], [0.784, 9.171, 7.411], [3.167, 4.187, 8.533], [3.628, 6.088, 15.262], [3.214, 4.034, 11.687], [6.188, 0.344, 5.513], [8.029, 0.079, 7.359], [1.421, 7.861, 8.096], [1.075, 7.475, 11.755], [2.064, 2.247, 7.284], [4.922, 0.519, 7.866], [4.366, 3.345, 10.811], [10.311, 8.581, 6.274], [8.949, 4.845, 6.025], [3.718, 6.763, 8.731], [9.875, 4.579, 16.966], [1.574, 8.273, 13.18], [8.395, 4.668, 8.842], [5.061, 9.722, 8.834], [1.906, 10.106, 6.728], [2.13, 1.106, 6.151], [10.021, 2.615, 10.263], [5.07, 1.144, 6.366], [5.334, 5.141, 7.383], [3.343, 1.005, 14.721], [2.193, 6.638, 15.893], [5.861, 8.357, 8.353], [7.5, 5.971, 9.192], [7.746, 10.481, 5.753], [3.649, 1.097, 5.567], [9.071, 6.394, 5.52], [5.054, 4.642, 9.984], [5.541, 2.761, 11.764], [9.815, 1.931, 7.252], [0.899, 1.515, 5.152], [2.48, 10.125, 14.855], [9.45, 4.824, 7.582], [9.256, 0.728, 8.191], [8.181, 7.773, 7.68], [7.981, 8.925, 5.313], [7.702, 10.054, 12.165], [2.398, 2.104, 13.99], [8.751, 1.072, 5.036], [7.472, 10.675, 16.313], [7.371, 8.131, 10.413], [0.963, 2.749, 9.547], [2.276, 1.508, 19.207], [7.324, 9.544, 22.561], [3.726, 8.728, 13.469], [9.074, 6.96, 21.462], [5.572, 1.708, 21.459], [3.679, 5.35, 18.905], [5.572, 6.957, 21.463], [7.417, 7.248, 17.443], [7.485, 5.602, 18.827], [6.95, 4.208, 17.498], [2.292, 2.742, 17.454], [1.828, 4.274, 18.695], [2.071, 10.839, 22.93], [0.71, 1.47, 17.113], [0.327, 5.551, 20.982], [2.053, 6.702, 19.322], [0.323, 9.546, 22.561], [2.072, 6.958, 21.466], [0.32, 10.8, 20.977], [9.399, 9.434, 19.042], [1.822, 4.011, 15.956], [3.821, 10.795, 20.975], [0.323, 4.294, 22.563], [7.324, 2.821, 21.171], [2.07, 3.144, 22.987], [3.957, 9.359, 17.305], [9.236, 8.343, 17.499], [2.131, 9.468, 19.167], [4.63, 5.096, 15.995], [9.074, 8.395, 22.988], [8.845, 1.453, 19.155], [5.572, 10.836, 22.932], [5.559, 8.117, 17.864], [0.324, 8.077, 21.171], [3.676, 7.228, 12.165], [8.98, 4.251, 19.283], [9.071, 10.837, 22.936], [3.99, 10.548, 18.95], [9.074, 1.709, 21.461], [3.823, 9.544, 22.56], [0.47, 10.683, 18.758], [2.073, 8.398, 22.99], [3.926, 6.887, 17.652], [7.656, 4.156, 12.816], [7.325, 10.794, 20.976], [3.822, 8.07, 21.174], [5.615, 6.37, 19.296], [5.318, 9.098, 19.486], [9.1, 6.815, 19.316], [5.528, 3.325, 16.396], [0.322, 2.828, 21.168], [0.375, 5.638, 15.647], [7.27, 1.776, 16.574], [7.324, 8.071, 21.172], [9.07, 5.586, 22.933], [2.182, 8.03, 17.71], [5.662, 3.249, 14.425], [6.956, 9.943, 17.727], [5.573, 3.144, 22.986], [3.819, 5.543, 20.98], [10.587, 5.353, 18.87], [4.176, 3.577, 18.038], [7.32, 5.545, 20.978], [3.822, 2.821, 21.172], [5.571, 5.586, 22.935], [3.822, 4.293, 22.563], [9.074, 3.145, 22.989], [2.07, 1.71, 21.458], [5.662, 1.298, 19.299], [5.573, 8.396, 22.986], [7.323, 4.292, 22.561], [2.073, 5.587, 22.942], [4.339, 7.496, 14.834], [0.271, 6.902, 17.444], [0.33, 4.475, 13.944], [6.338, 0.075, 13.509], [9.045, 0.84, 12.683], [6.674, 9.995, 15.109], [7.302, 0.493, 19.174], [8.621, 2.984, 17.739], [7.285, 1.604, 13.36], [10.986, 10.566, 15.606], [0.688, 9.322, 17.116], [1.952, 3.742, 14.208], [2.99, 5.642, 12.226], [3.528, 9.287, 9.098], [4.548, 0.413, 13.769], [10.014, 2.379, 11.849], [3.801, 1.736, 16.182], [9.508, 4.234, 12.519]]}, "run_times": ["melt and quench of 2 cells with the learned potential PET-MAD, 64 runs (162 atoms): 2,383 to 5,736 s each on 4 vCPUs (AMD EPYC, Intel Xeon).", "r²SCAN relaxation, 128 runs (162 atoms): 90 to 1,083 s each on 16 vCPUs (AMD EPYC, Intel Xeon).", "HSE06 single point, 4 runs (162 atoms): 473 to 665 s each on 16 vCPUs (AMD EPYC, Intel Xeon)."]}